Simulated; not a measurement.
{"formula": "BiB4O6(OH)3", "space_group": "P-1", "property": "Seebeck coefficient against doping and temperature", "of": {"carriers": "electrons"}, "method": {"name": "Boltzmann equation at a constant relaxation time, on r²SCAN's bands with spin–orbit coupling and without rVV10", "program": "The DFT code and BoltzTraP2 26.3.1", "known_error": "In our only tests with gaps over 1 eV in r²SCAN, on three oxides and TiCoSb, whose gaps reach 2.2 eV, it fell short of all 14 measured coefficients, typically by a third. Our checks add no k-points between the lines that a note describes, so a value can occasionally be off by several times what they show, above all where many bands cross near an edge, as in a supercell."}, "notes": ["Each mass is that of one parabolic band with as many electrons and the same conductivity or Seebeck coefficient.", "The values without an axis are for grains of all orientations side by side. In so low a symmetry the axes are the conductivity's principal ones, which are found anew at each doping and temperature.", "While one sign of carrier conducts, the coefficient depends on how the relaxation time changes with energy, and not on its length. The second set of values has scattering in proportion to the density of states, which in doped crystals missed measurements by more, nearly always falling short, and sometimes had the wrong sign.", "The highest power factor is sought among the dopings of 10¹⁷ to 10²¹ per cm³ that give the coefficient the carriers' own sign, and leave the Fermi level within 0.5 eV of the gap.", "Doping only moves the Fermi level in the static crystal's bands, which is crude at 10²¹ per cm³. Phonon drag and polarons are left out, and whether the crystal can be so doped or so heated isn't calculated.", "The remaining notes are on the crystal's structure and ground state.", "Without spin–orbit coupling, a wide gap in r²SCAN+rVV10 of an oxide of Bi is typically within about 10% of the measured edge of absorption.", "With spin–orbit coupling a gap in r²SCAN+rVV10 is usually too narrow, so it needn't be nearer the real one than the gap without."], "caution": "Some of these results are doubtful; see the notes after them.", "structure": {"cell": {"a": 4.272, "b": 8.506, "c": 10.426, "alpha": 113.29, "beta": 101.49, "gamma": 90.74}, "sites": [["Bi", "2i", 0.1663, 0.3275, 0.0448], ["H", "2i", 0.0519, 0.3569, 0.785], ["H", "2i", 0.0864, 0.9168, 0.3893], ["H", "2i", 0.4646, 0.5587, 0.3979], ["B", "2i", 0.0093, 0.1108, 0.2441], ["B", "2i", 0.114, 0.7862, 0.5122], ["B", "2i", 0.2508, 0.6231, 0.6543], ["B", "2i", 0.4546, 0.95, 0.1356], ["O", "2i", 0.0219, 0.103, 0.3848], ["O", "2i", 0.0854, 0.721, 0.751], ["O", "2i", 0.1199, 0.4395, 0.8852], ["O", "2i", 0.1365, 0.8039, 0.3905], ["O", "2i", 0.2223, 0.031, 0.8656], ["O", "2i", 0.2448, 0.6447, 0.5284], ["O", "2i", 0.3163, 0.7866, 0.0603], ["O", "2i", 0.3196, 0.093, 0.2086], ["O", "2i", 0.4192, 0.4985, 0.6776]], "relaxed_in": "r²SCAN+rVV10", "starting_structure": "a calculated one from the Open Quantum Materials Database"}, "values": {"net_doping_per_cm3": [1e+18, 1e+19, 1e+20, 1e+21], "seebeck_coefficient_microvolt_per_K": {"300 K": [-676, -478, -282, -100], "600 K": [-734, -535, -337, -137], "900 K": [-755, -556, -358, -154]}, "seebeck_coefficient_with_scattering_by_density_of_states_microvolt_per_K": {"300 K": [-634, -436, -244, -106], "600 K": [-731, -533, -336, -149], "900 K": [-762, -564, -366, -167]}, "seebeck_coefficient_by_axis_microvolt_per_K": {"best conducting": {"300 K": [-709, -511, -315, -123], "600 K": [-754, -555, -356, -152], "900 K": [-768, -569, -370, -164]}, "second": {"300 K": [-620, -421, -221, -6], "600 K": [-660, -461, -261, -64], "900 K": [-692, -493, -296, -109]}, "third": {"300 K": [-628, -430, -232, -30], "600 K": [-679, -481, -281, -53], "900 K": [-699, -500, -299, -67]}}, "conductivity_over_relaxation_time_1e18_per_ohm_m_s": {"300 K": [0.0034, 0.034, 0.33, 2.5], "600 K": [0.0024, 0.024, 0.23, 2.0], "900 K": [0.0019, 0.019, 0.19, 1.7]}, "conductivity_over_relaxation_time_by_axis_1e18_per_ohm_m_s": {"best conducting": {"300 K": [0.0063, 0.063, 0.62, 5.8], "600 K": [0.0055, 0.055, 0.54, 5.1], "900 K": [0.0048, 0.048, 0.48, 4.4]}, "second": {"300 K": [0.0023, 0.023, 0.21, 0.87], "600 K": [0.00094, 0.0094, 0.089, 0.51], "900 K": [0.00055, 0.0055, 0.053, 0.37]}, "third": {"300 K": [0.0016, 0.016, 0.15, 0.71], "600 K": [0.00075, 0.0075, 0.072, 0.44], "900 K": [0.00047, 0.0047, 0.045, 0.29]}}, "fermi_level_above_the_conduction_band_bottom_eV": {"300 K": [-0.15, -0.09, -0.03, 0.05], "600 K": [-0.35, -0.23, -0.11, 0.03], "900 K": [-0.56, -0.38, -0.2, 0.0]}, "conductivity_mass_in_electron_masses": {"300 K": [8.2, 8.3, 8.6, 11], "600 K": [12, 12, 12, 14], "900 K": [15, 15, 15, 17]}, "seebeck_mass_in_electron_masses": {"300 K": [4.1, 4.1, 4.1, 3.6], "600 K": [3.2, 3.2, 3.2, 2.7], "900 K": [2.5, 2.5, 2.5, 2.1]}, "highest_power_factor_over_relaxation_time_1e10_W_per_m_K2_s": {"300 K": 3.4, "600 K": 4.3, "900 K": 4.3}, "doping_at_that_power_factor_per_cm3": {"300 K": 4e+20, "600 K": 5e+20, "900 K": 6e+20}, "seebeck_coefficient_at_that_power_factor_microvolt_per_K": {"300 K": -179, "600 K": -191, "900 K": -196}, "gap_of_these_bands_eV": 4.27}, "ground_state": {"method": "r²SCAN+rVV10", "program": "dft", "energy_above_hull_meV_per_atom": 15, "magnetic_order": "none"}, "notes_on_the_results": {"notes": ["The electrons are so heavy that they may hop rather than move in bands, which the calculation assumes.", "The bands have a gap of 4.27 eV, against a gap of 4.96 eV without spin–orbit coupling.", "Within 0.3 eV of their bottom, the conduction bands have minima at the zone-boundary point k = (0, 0, 0.5) (one valley). Here k is in the reciprocal axes of the conventional cell. Valleys with a barrier of under 15 meV between them count as one. Where two bands cross, the interpolation can make the crossing look like a valley.", "The sums count the calculated bands' states within 1.2 eV of the band edges, with BoltzTraP2's limit on the Fermi function's argument (fd._FD_XMAX) set to 60. For the second set, our script finds the mean squared velocity at each energy in bins of 0.005 meV, on up to eight randomly shifted k-meshes.", "BoltzTraP2 interpolated the bands from 1,236 k-points that symmetry leaves distinct, and misses further points near the edges by about 1 meV. The crystal's lattice planes lie up to 9.3 Å apart, so each k-point near a band edge was put on a line of 16 across the zone, at right angles to those planes. As a check, the sums were repeated with lines of half as many, and with a Fourier series that is smoother from one line to the next, each time with other random shifts. That changes the given tables of Seebeck coefficients and conductivities by 1% or less, with a coefficient's size taken as at least 86 μV/K and at most 500."]}, "run_times": {"this_property": ["r²SCAN single point, 2 runs (34 atoms): 8 s (36 k-points) and 18 s (128 k-points) on 16 vCPUs (AMD EPYC).", "r²SCAN single point with band energies, 3 runs (34 atoms, 36 k-points): from 10 s (bands at 22 k-points) to 25 s (bands at 15 k-points) on 16 vCPUs, summing to 55 s.", "r²SCAN+SOC single point with band energies, 2 runs (34 atoms, 36 k-points): 53 s (bands at 68 k-points) and 2.6 min (bands at 202 k-points) on 16 vCPUs (AMD EPYC).", "r²SCAN+SOC single point with band energies, 5 runs (34 atoms, 36 k-points): from 2.9 min to 5.2 min (both of those: bands at 202 k-points) on 16 vCPUs (Intel Xeon), summing to 20 min.", "BoltzTraP2, band interpolation and Boltzmann transport, 3 runs (34 atoms, 10 bands): from 15 s (620 irreducible k-points) to 28 s (1,236 irreducible k-points) on 4 vCPUs (AMD EPYC), summing to 68 s.", "BoltzTraP2, band interpolation and search for valleys (34 atoms, 10 bands, 230 irreducible k-points): 2 s on 4 vCPUs (Intel Xeon).", "Together these used 6.6 vCPU-hours."]}}